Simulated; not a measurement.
{"formula": "Fe4Ni3Pd", "space_group": "Pmma", "property": "magnetic ground state among collinear orders", "method": {"name": "r²SCAN", "program": "dft", "known_error": "On metals of V to Ni other than oxides and halides in our tests, it told rightly whether a magnet has a net moment or is an antiferromagnet in 82 of 96, made strong magnets' net moments 14% too large on average, and gave moments to 13 of 22 that have no magnetic order. Its competing phases and elements may have used any of our builds. Put on one zero, their energies agreed within 0.13 meV per atom in nine of ten, but about one magnetic run in fifty ended in another state."}, "notes": ["The moments are spins alone, and a site's is that within a sphere whose radius is about 0.4 of its atom's shortest bond.", "A label such as Fe1 counts that element's sites, in the structure's order.", "Moments that are too large can reverse the polarisation's sign, as they do in iron.", "r²SCAN puts the magnetic metals Cr, Fe and Co too low in energy beside many of their compounds, so one that has been made can seem unstable, most of all where that element is among its competing phases.", "In our tests r²SCAN made most magnetic metals' net moments too large, a few by over half. A weak moment can be several times too large, and even a large one may not be real."], "caution": "Some of these results are doubtful; see the notes after them.", "values": {"magnetic_order": "ferromagnetic", "kind_of_order_is_decided_in_this_method": true, "net_moment_μB_per_formula_unit": 14.08, "magnetisation_T": 1.73, "site_moments_μB": {"Fe1": 3.0, "Fe2": 3.04, "Ni1": 0.8, "Ni2": 0.79, "Ni3": 0.82, "Pd": 0.3}, "spin_polarisation_at_fermi_level_percent": -56, "list_of_orders": [{"order": "parallel spins", "energy_meV_per_magnetic_atom": 0}, {"order": "spins opposed in none of the Fe2–Fe2 pairs at 2.45 Å, 1/4 of the Fe1–Fe2 pairs at 2.56 Å, none of the Fe1–Fe1 pairs at 2.67 Å and 1/4 of the Fe1–Fe2 pairs at 3.60 Å", "energy_meV_per_magnetic_atom": 67}, {"order": "spins opposed in none of the Fe2–Fe2 pairs at 2.45 Å, none of the Fe1–Fe2 pairs at 2.56 Å, all of the Fe1–Fe1 pairs at 2.67 Å and none of the Fe1–Fe2 pairs at 3.60 Å", "energy_meV_per_magnetic_atom": 77}, {"order": "spins opposed in all of the Fe2–Fe2 pairs at 2.45 Å, none of the Fe1–Fe2 pairs at 2.56 Å, none of the Fe1–Fe1 pairs at 2.67 Å and none of the Fe1–Fe2 pairs at 3.60 Å", "energy_meV_per_magnetic_atom": 125}]}, "structure": {"cell": {"a": 8.343, "b": 5.14, "c": 4.42}, "sites": [["Fe", "4g", 0, 0.2399, 0], ["Fe", "4k", 0.25, 0.2383, 0.3373], ["Ni", "2c", 0, 0, 0.5], ["Ni", "2e", 0.25, 0, 0.8342], ["Ni", "2f", 0.25, 0.5, 0.8556], ["Pd", "2d", 0, 0.5, 0.5]], "relaxed_in": "r²SCAN", "starting_structure": "a calculated one from the Alexandria database"}, "ground_state": {"method": "r²SCAN", "program": "dft", "energy_above_hull_meV_per_atom": 47}, "notes_on_the_results": {"notes": ["By their coarse meshes of k-points, the list's energies can be several meV off.", "The polarisation is averaged over about 0.1 eV, and is negative since it favours the minority spin.", "This is the lowest state found from 35 collinear starts. The list's distances and energies, per Fe or Ni atom, are from rougher runs with fewer k-points, on the structure relaxed from parallel spins. With the two compared states relaxed and with the full k-points, the best other state lies 61 meV per Fe or Ni atom higher. The list leaves out further states, from +95 up."]}}